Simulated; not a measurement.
{"formula": "Hf2ZrNiPd3As4", "space_group": "Pm", "property": "orbital make-up of the electronic states", "method": {"name": "r²SCAN, with Löwdin's projections of the states", "program": "our DFT code", "known_error": "In our tests on 61 crystals, our DFT code and VASP agreed within 0.05 eV on a centre and 1 point on a share nine times in ten, but another choice of orbitals often changes a share by 10 to 60% of itself, and typically moves a centre by 0.1 eV, or by 0.3 for an early metal's d and 0.7 for a metal's p."}, "notes": ["Our DFT code projects the states on free atoms' orbitals, made orthogonal by Löwdin's method, and our own script averages over energy, so counts and shares are approximate.", "A shell's centre is the mean energy of the middle 80% of its filled states, over all its element's atoms, and its marks are the means around their 10% and 90% points. Its count includes its share of the bonds, so a formally empty shell has one too.", "Energies are from the Fermi level, and states are counted down to −12 eV, or −17 for Hf 5d, Zr 4d, As 4s and As 4p. A shell may have gaps between its marks, so its centre is a mean and needn't be a level. Weight in a distant band can pull a mark far out, and the centre too.", "Densities of states are of both spins, and are converged to about 5%, except beside narrow peaks and in dips. Those at the Fermi level are averaged over about 0.1 eV, so beside a steep edge they take in its tail.", "The rest of the states lies in shells that aren't named, such as most elements' outer s, or in no orbital, as between the atoms. Most metals' empty p shells aren't projected on, so their neighbours' counts and shares take in part of that weight.", "These states are calculated without spin–orbit coupling, which would split Hf 5d."], "structure": {"cell": {"a": 6.55, "b": 3.86, "c": 7.644, "beta": 91.83}, "sites": [["Hf", "1a", 0, 0, 0], ["Hf", "1b", 0.4323, 0.5, 0.4998], ["Zr", "1a", 0.5042, 0, 0.8748], ["Ni", "1b", 0.8147, 0.5, 0.7482], ["Pd", "1a", 0.1094, 0, 0.62], ["Pd", "1a", 0.6031, 0, 0.2586], ["Pd", "1b", 0.3276, 0.5, 0.1291], ["As", "1a", 0.1881, 0, 0.3087], ["As", "1a", 0.7204, 0, 0.5763], ["As", "1b", 0.2048, 0.5, 0.8113], ["As", "1b", 0.7312, 0.5, 0.0588]], "relaxed_in": "r²SCAN", "starting_structure": "a calculated one from the Open Quantum Materials Database"}, "values": {"filled_shells": {"Hf 5d": {"electrons_per_atom": 3.0, "centre_eV": -3.19, "lower_mark_eV": null, "upper_mark_eV": -0.8}, "Zr 4d": {"electrons_per_atom": 3.1, "centre_eV": -3.01, "lower_mark_eV": -7.7, "upper_mark_eV": -0.7}, "Ni 3d": {"electrons_per_atom": 8.9, "centre_eV": -2.02, "lower_mark_eV": -3.7, "upper_mark_eV": -0.9}, "Pd 4d": {"electrons_per_atom": 9.2, "centre_eV": -3.72, "lower_mark_eV": -5.6, "upper_mark_eV": -1.7}, "As 4s": {"electrons_per_atom": 1.5, "centre_eV": -12.13, "lower_mark_eV": -13.0, "upper_mark_eV": -7.6}, "As 4p": {"electrons_per_atom": 3.7, "centre_eV": -4.23, "lower_mark_eV": -6.5, "upper_mark_eV": -1.2}}, "states_at_the_fermi_level_per_eV_per_atom": 0.088, "mean_states_per_eV_per_atom_in_ranges_from_the_fermi_level": {"−1.5 to 0 eV": 0.57, "−0.3 to 0 eV": 0.12, "0 to 0.3 eV": 0.14, "0 to 1.5 eV": 0.43}, "shares_at_the_fermi_level_percent": {"Hf 5d": 26, "As 4p": 24, "Pd 4d": 18, "Zr 4d": 14, "Ni 3d": 11, "As 4s": 1, "the rest": 5}, "states_at_the_fermi_level_per_eV_per_atom_of_its_element": {"Hf 5d": 0.13, "Zr 4d": 0.14, "Ni 3d": 0.11, "Pd 4d": 0.058, "As 4s": 0.003, "As 4p": 0.059}}, "ground_state": {"method": "r²SCAN", "program": "our DFT code", "energy_above_hull_meV_per_atom": 20, "magnetic_order": "none"}, "notes_on_the_results": {"notes": ["Part of Hf 5d lies far down, among the s bands, which pull its lower mark down to −8.5 eV, so that isn't given as a value.", "Within 1.5 eV of the Fermi level the density of states, per eV and atom and averaged over about 0.1 eV, is highest (0.85) at −0.95 eV. Within 1.5 eV of the Fermi level it is lowest (0.086) at −0.05 eV."]}, "run_times": {"this_property": ["Our DFT code, r²SCAN single point with density of states (11 atoms, 270 k-points, 1,530-point k-mesh for the density of states): 2.1 min on 16 vCPUs (Intel Xeon)."]}}